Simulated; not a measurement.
{"fragment": "ZrCl3", "formula": "ZrCl3", "face": "D0₂₃-ZrAl₃(110)", "about": "Part of a network of reactions for the thermal atomic layer deposition of ZrAl3 on itself. The slab was cut from the crystal at rev-vdW-DF2's lattice (a = 4.007, c = 17.296 Å), and is 8.6 Å thick, with its lowest 57% of atoms held and Al outermost. In rev-vdW-DF2 it had the lowest surface energy of 26 endings of 5 low-index faces that aren't polar, each in its smallest cell, at chemical potentials midway between those of the film's equilibria with its two neighbouring solids. In rev-vdW-DF2's tests of this slab with Cl, CO and an adatom, a finer k-mesh than the energies' moved an energy of adsorption by up to 0.03 eV (1.9%), a wider cell (where the site was the same) by 0.01 eV (0.7%), and more held layers by 0.05 eV (3.6%), where the percentages are of those energies' mean size. The film is taken to be this form of the crystal, though it may grow in another, or be amorphous.", "method": "Plane-wave PAW DFT. rev-vdW-DF2 made the structures and vibrations, from starts that learned potentials proposed, and r²SCAN+rVV10, optB88-vdW and RPBE are single points on those structures. optB88-vdW is close kin to rev-vdW-DF2, so their agreement shows little, and RPBE has no dispersion, so it binds large fragments too weakly. A star marks what is adsorbed. Each fragment is alone in its cell on a clean face, where a film that grows is crowded and rough. Energies are electronic, with no zero-point energy unless they say so. The slab is Al66Zr18, with its lowest 48 atoms held, in a cell of 1.47 nm² by 25 Å, with a dipole correction. Its k-mesh is 2×2 shifted for structures and 3×3 shifted for energies, which are extrapolated from a Gaussian smearing of 0.2 eV. Each energy had a search for lower electronic states. rev-vdW-DF2's also tested for a magnet, and the other methods have spin only where it found one. Free molecules and solids were relaxed in rev-vdW-DF2 too, in cells and meshes of their own, and each method has one cutoff for them and the slab. Atoms count as bonded within 1.22 times the sum of their covalent radii plus 0.1 Å, and hollows of different stacking aren't told apart. Wavenumbers are with the slab held still, so by the reduced mass the stretch of a bond to one of its atoms is too low, by up to about half where that atom is much the lighter.", "search": "The learned potential PET-MAD relaxed 112 starts, which were made by docking it at random sites. It then tried 64 changes to the lowest. Another learned potential relaxed 144 more starts. DFT relaxed 6 of the proposed structures.", "known_errors": ["Against 9 binding energies of H, O and small molecules on Ru, Rh and Ir, derived from measurements, the mean absolute error was 0.33 eV (29% of the mean size) in rev-vdW-DF2, 0.49 (43%) in r²SCAN+rVV10, 0.33 (29%) in optB88-vdW and 0.29 (25%) in RPBE. In rev-vdW-DF2, all of them were too strong. RPBE's error is mostly that of NH₃ and two alkanes, which it binds too weakly or not at all. In rev-vdW-DF2, 7 differences between them of over 0.2 eV (0.61 on average) were 25% off, and 100% had the right sign. So rev-vdW-DF2 missed our pass mark (0.2 eV and 25%, with differences under 50% off and 85% right in sign). Trends between faces are barely tested. No measured case had a halogen, a precursor or a large ligand, or was on Mo or a compound.", "In all 26 whole reactions that were checked against tabulated enthalpies (of metal halides, carbonyls and RuO₄), all four methods put the way from the gaseous precursor to the film too far uphill, by a mean 1.6 to 1.9 eV a molecule (47% to 57% of the mean size). Their spread doesn't show this error, and how it's shared among the steps is unknown.", "A random 75 early fragments were searched again, about three times as hard and from another seed. In rev-vdW-DF2 that found a state over 0.1 eV lower (3% of a mean formation energy) in 6 of them, by at most 0.8 eV. The larger ones among them had had about 50 to 65 starts on PET-MAD, where later ones have 112."], "adsorption_energy_eV": {"reaction": "ZrCl3(g) → ZrCl3*", "unpaired_electrons_in_the_gas": 1, "rev-vdW-DF2": -2.95, "r²SCAN+rVV10": -2.94, "optB88-vdW": -2.91, "RPBE": -1.82, "range": "1.13 eV, 43% of their mean size (0.04 eV without RPBE)", "signs": "agree"}, "formation_energy_eV": {"reaction": "Zr(solid) + 3 HCl(g) → ZrCl3* + 1.5 H2(g)", "rev-vdW-DF2": -5.64, "r²SCAN+rVV10": -5.97, "optB88-vdW": -5.85, "RPBE": -4.74, "range": "1.23 eV, 22% of their mean size (0.33 eV without RPBE)", "signs": "agree"}, "desorption": {"about": "Whole, by detailed balance with an ideal gas, assuming that every collision sticks with no barrier, on 15 sites a nm². It may react sooner. The adsorbate's atoms vibrate harmonically on a rigid slab, with imaginary modes and those under 50 cm⁻¹ raised to that, which understates the entropy of what is loosely bound.", "°C": [200, 300, 400], "rev-vdW-DF2_zero_point_change_on_adsorbing_eV": 0.02, "free_energy_of_adsorption_at_10_Pa_eV": {"rev-vdW-DF2": [-1.56, -1.29, -1.01], "r²SCAN+rVV10": [-1.55, -1.27, -1.0], "optB88-vdW": [-1.52, -1.25, -0.97], "RPBE": [-0.43, -0.16, 0.12]}, "log10_rate_constant_per_s": {"rev-vdW-DF2": [-12.9, -7.6, -3.9], "r²SCAN+rVV10": [-12.7, -7.5, -3.8], "optB88-vdW": [-12.4, -7.2, -3.6], "RPBE": [-0.8, 2.4, 4.6], "range": [12.1, 10.0, 8.5], "range_without_RPBE": [0.5, 0.4, 0.3]}}, "in_rev-vdW-DF2": {"bonded": "Zr to 4 Al and 1 Zr; Cl to 1 Al (×3)", "bonds_to_the_slab_Å": {"Zr1–Zr(s)": [2.96], "Zr1–Al(s)": [3.04, 3.08, 3.08, 3.09], "Cl2–Al(s)": [2.44], "Cl3–Al(s)": [2.6], "Cl4–Al(s)": [2.42]}, "own_bonds_Å": {"Zr1–Cl2": 2.53, "Zr1–Cl3": 2.44, "Zr1–Cl4": 2.52}, "bader_charge_e": -0.87, "bader_charges_e": {"Zr1": 1.38, "Cl2": -0.76, "Cl3": -0.72, "Cl4": -0.77}, "work_function_eV": {"clean": 4.21, "with_it": 4.36}, "d_band_centre_of_the_bonded_atoms_when_clean_eV": 1.24, "largest_move_of_a_slab_atom_Å": 0.16, "wavenumbers_cm-1": "51 61 65 86 102 113 135 143 166 261 275 316", "poses_and_their_eV_above_it_on_the_structures_mesh": [["Zr to 4 Al and 1 Zr; Cl to 1 Al (×3)", 0.0], ["Zr to 5 Al; Cl to 1 Al (×2)", 0.01], ["Zr to 4 Al and 1 Zr; Cl to 1 Al (×3)", 0.05]], "structure_Å": "Zr1 0.00 0.00 1.49; Cl2 -0.10 2.41 2.24; Cl3 -2.31 -0.34 2.22; Cl4 2.33 -0.20 2.41; Zr(s) 0.17 -0.06 -1.46; Al(s) 2.65 -0.58 0.04; Al(s) 0.68 -2.60 0.08; Al(s) -2.49 0.43 -0.26; Al(s) -0.40 2.57 -0.17"}, "run_times": ["a search for a fragment's poses with the learned potential PET-MAD (88 atoms): 481 s on 16 vCPUs (AMD EPYC).", "relaxations with a learned potential, and not DFT (88 atoms): 11 s on one shared H100.", "rev-vdW-DF2 relaxation of a slab, 7 runs (84 to 88 atoms): 34 to 162 s each on 16 vCPUs (AMD EPYC, Intel Xeon).", "rev-vdW-DF2 single point on a slab, with a search for lower electronic states, 4 runs (84 to 88 atoms): 63 to 272 s each on 16 vCPUs (AMD EPYC, Intel Xeon).", "r²SCAN+rVV10 single point on a slab, with a search for lower electronic states, 2 runs (84 to 88 atoms): 99 to 106 s each on 16 vCPUs (AMD EPYC).", "optB88-vdW single point on a slab, with a search for lower electronic states, 2 runs (84 to 88 atoms): 41 to 56 s each on 16 vCPUs (AMD EPYC).", "RPBE single point on a slab, with a search for lower electronic states, 2 runs (84 to 88 atoms): 30 to 31 s each on 16 vCPUs (AMD EPYC).", "rev-vdW-DF2 force constants of an adsorbate by finite differences in the DFT code (88 atoms): 271 s on 16 vCPUs (AMD EPYC)."]}